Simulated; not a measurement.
{"film": "amorphous In–Zn oxide (In:Zn = 1:2)", "defect": "one added H", "method": "Plane-wave PAW DFT in VASP 6.6.1, with the potentials In_d, Ga_d_GW, Zn, O and H, at 450 eV, in a periodic amorphous cell of about 72 metal atoms, made self-consistent at the one k-point (¼, ¼, ¼). Each run begins with a rough one in PBEsol, which in a charged cell gives a BRMIX warning, as it starts from neutral atoms. Every run is a single point at a structure that r²SCAN relaxed in our DFT code, in a cell that a learned potential had quenched. A defect's structure is a minimum from a search about one site. It needn't be the lowest there, nor its charge the stable one. The cell has one defect for about 100 O, and a uniform background cancels any charge. Its O are matched to the perfect film's by the least movement, which also names any vacant site, and a distance from the defect is from the nearest of that site and its H. r²SCAN and LAK are meta-GGAs, and HSE06 is a screened hybrid. A shift is a core electron's binding energy, as XPS sees it, less its element's mean in the perfect cell. An initial-state shift has no hole, and is that of the depth of r²SCAN's 1s level, for the metals too. A shift with the hole comes from the cost in total energy of taking an electron from one atom's O 1s, In 3d, Ga 2p or Zn 2p shell and out of the cell, while the valence electrons relax, without spin, and the atoms and the other core electrons are held. That cost less the 1s level's depth is set against its mean over eight O, or two atoms of that metal, drawn at random from the perfect cell, and the difference is added to the initial-state shift. A defect's cell is aligned with the perfect one on the levels of the half of the atoms that lie furthest from the defect. The atoms described are any hydroxyl's O, the nearest metal to any H on metal and, where electrons are trapped, the nearby metal or pair of metals whose spheres gain most s electrons in r²SCAN. Beside an H, those must also match the metals that hold the electrons in our DFT code. If that leaves no O or no metal, the most changed one is added, which is that within 4 Å whose 1s level the defect moves most, up or down. In, Ga and Zn count as bonded to O within 2.65, 2.35 and 2.5 Å, and to H within 2.45, 2.2 and 2.25, and H to O within 1.3.", "film's_making": "The film is modelled by 7 cubic, periodic and stoichiometric cells of 156 atoms, with no surface and no hydrogen of their own. A learned potential cooled each from a melt, at 10 K/ps from 1,900 to 700 K, at no pressure. 1 more of this film's cells was dropped for beginning to crystallise. r²SCAN relaxed the cells to zero pressure, though a cube keeps a shear stress of about 1 GPa, and aged them: it put a vacancy (neutral, and +2) or a proton at each O, or a hydride beside each metal atom, relaxed, undid that and relaxed again, and kept any form that was over 0.04 eV lower with no O–O or metal–metal bond. A wider search can still find lower ones. A sputtered or ALD film isn't made so, and its structure may differ.", "known_errors": "An initial-state shift can have the wrong sign beside a defect: in our first 450 or so defects, r²SCAN's hole added 0.4 to 1.0 eV at a hydroxyl, and took 0.3 to 1.0 eV from a metal with trapped electrons, 0.2 ± 0.1 from a hydride's metal and 0.1 ± 0.2 from an O beside a vacancy. Beside a charged defect that was alone, with no free carriers, the shifts would be roughly 0.2 eV higher for each positive charge and lower for each negative one, which can be 100% of them, and that isn't added. The few drawn atoms leave the zero of the shifts with a hole unsure by about 0.04 eV, or 8% of a shift of 0.5 eV. In five defects' cells, a cutoff of 600 eV or four k-points moved r²SCAN's shifts by at most 0.01 eV, or 2% of their mean size. Between gases, such shifts were within about 5% of those of PySCF with all electrons, though each metal had only two or three gases. No larger cell was tried, and no second code has repeated a film.", "lab_check": "Against hydroxyls' measured O 1s shifts in eight crystalline hydroxides and oxyhydroxides, r²SCAN's were 14% (0.16 eV) off on average, mostly too small, which passes our bar of 25%. LAK's and HSE06's were 12% off. In amorphous InGaZnO₄, ZnGa₂O₄ and ZnAl₂O₄, seven separations of O 1s from a metal's line, less the same in that metal's own oxide, were 92% (0.23 eV) off in r²SCAN, which misses that bar, though the sources themselves scatter by 0.1 to 0.3 eV. The shifts of metal–metal bonds in GaSe and InSe had the right sign and were 33% too small, but are too few for a test. No shift at a vacancy or a hydride was checked.", "series": "XPS shifts: added H atoms in amorphous In–Zn oxide (In:Zn = 1:2)", "cell": {"name": "cell 1, site 131", "atoms_with_no_defect": "In24 Zn48 O84", "side_Å": 12.46, "film's_density_g/cm³": 6.17}, "charge": "−1", "hydrogen_is": "a hydroxyl", "atoms_within_4_Å_of_the_defect_or_described_below,_by_their_numbers_in_this_cell,_xyz_in_Å": "H 156: 0.00 0.00 0.00; O 150: 0.20 -0.46 0.83; O 120: -2.06 -0.36 -1.15; O 105: 1.05 -1.90 -1.30; Zn 55: -1.67 -0.68 1.78; Zn 62: 1.74 -1.77 0.55; Zn 32: 1.20 2.18 -0.74; Zn 50: 0.80 0.81 2.34; O 153: 0.40 1.09 -2.34; O 89: 2.54 0.81 -0.44; In 11: -1.11 -2.26 -1.06; O 134: -1.20 1.20 2.32; In 7: 2.05 -0.27 -2.14; O 130: -0.63 2.89 -0.41; O 131: -1.50 -2.88 1.04; Zn 40: -1.05 2.93 1.46; In 6: -1.50 0.04 -3.16; Zn 26: -2.33 2.40 -1.25; O 104: 1.51 2.62 2.19; O 148: -3.57 -1.05 1.29; O 146: -1.05 -2.08 -3.25; In 18: 0.59 -1.16 4.04", "about_this_form": ["A wider search in r²SCAN has since found a lower form at this site and charge.", "In r²SCAN this form's highest filled level lies over the conduction edge or within 0.3 eV of it, so in a larger cell the band may take its electrons.", "Its H is bonded as at charge +1, and metals nearby trap the two further electrons. Except in Ga-rich films with no In, such forms nearly always lie over their site's form at +1 in HSE06, even with the Fermi level at the conduction edge."], "atoms": [{"line": "O 1s of atom 150", "is": "a hydroxyl's O", "neighbours_(and_how_many_O_each_metal_has)": "Zn at 2.04 Å (4 O), Zn at 2.06 Å (3 O), Zn at 2.10 Å (5 O); H at 0.970 Å", "from_the_defect_Å": 0.97, "in_the_perfect_film": "Zn at 1.93 Å (4 O), Zn at 1.98 Å (4 O), In at 2.09 Å (5 O), Zn at 2.16 Å (5 O)", "moved_from_there_Å": 2.21, "initial-state_shift_in_r²SCAN_eV": 0.69, "of_which_the_change_from_the_perfect_film_eV": 0.49, "shift_with_the_hole_eV": {"r²SCAN": 1.44, "LAK": 1.53, "HSE06": 1.43}}, {"line": "In 3d of atom 18", "is": "a metal with a share of the trapped electrons", "neighbours": "O at 2.13, 2.25, 2.28 and 2.32 Å; nearest metal Zn at 2.62 Å", "from_the_defect_Å": 4.24, "in_the_perfect_film": "O at 2.09, 2.09, 2.12, 2.13 and 2.31 Å; nearest metal Zn at 3.05 Å", "moved_from_there_Å": 0.12, "s_electrons_gained_in_r²SCAN": 0.17, "initial-state_shift_in_r²SCAN_eV": 0.24, "of_which_the_change_from_the_perfect_film_eV": -0.01, "shift_with_the_hole_eV": {"r²SCAN": -0.38, "LAK": -0.38, "HSE06": -0.46}}, {"line": "Zn 2p of atom 50", "is": "a metal with a share of the trapped electrons", "neighbours": "O at 1.95, 2.03 and 2.06 Å; nearest metal In at 2.62 Å", "from_the_defect_Å": 2.6, "in_the_perfect_film": "O at 1.93, 1.97, 2.09 and 2.09 Å; nearest metal Zn at 2.89 Å", "moved_from_there_Å": 0.86, "s_electrons_gained_in_r²SCAN": 0.08, "initial-state_shift_in_r²SCAN_eV": 0.67, "of_which_the_change_from_the_perfect_film_eV": 0.42, "shift_with_the_hole_eV": {"r²SCAN": 0.05, "LAK": -0.04, "HSE06": -0.02}}], "other_atoms_within_4_Å": {"columns": "the atom (and its neighbours), its distance from the defect in Å, its initial-state shift in r²SCAN, and the change in that from the perfect film, in eV", "rows": ["O 120 (In3, was In3Zn) 2.38 -0.21 -0.31", "O 105 (In2Zn2, was In2Zn) 2.53 -0.55 -0.18", "Zn 55 (5 O, was 4 O) 2.53 -0.20 -0.61", "Zn 62 (4 O) 2.54 -0.12 0.21", "Zn 32 (4 O) 2.60 -0.15 -0.17", "O 153 (In2Zn2) 2.62 -0.04 -0.16", "O 89 (InZn2, was InZn3) 2.70 -0.37 -0.52", "In 11 (6 O) 2.73 -0.30 0.08", "O 134 (Zn4) 2.87 -0.18 -0.60", "In 7 (5 O) 2.98 -0.44 -0.32", "O 130 (InZn3) 2.99 0.32 -0.14", "O 131 (In2Zn3) 3.41 -0.30 -0.32", "Zn 40 (4 O) 3.43 0.18 -0.02", "In 6 (6 O) 3.49 -0.07 -0.23", "Zn 26 (4 O) 3.58 0.06 -0.14", "O 104 (InZn3) 3.74 0.06 -0.03", "O 148 (InZn3) 3.94 0.18 -0.18", "O 146 (In3Zn) 4.00 -0.07 -0.26"]}, "initial-state_shifts_in_r²SCAN_of_the_cell's_83_O_other_than_a_hydroxyl's": {"mean_change_from_the_perfect_film_of_the_10_within_4_Å_eV": -0.27, "greatest_eV": {"here": 0.59, "at_the_same_sites_in_the_perfect_film": 0.64}, "number_over_+0.8_eV": {"here": 0, "at_the_same_sites_in_the_perfect_film": 0}}, "rough_addition_to_the_shifts_beside_the_defect_if_it_were_alone,_with_no_background_or_free_carriers,_as_a_point_charge_in_the_film's_calculated_static_permittivity_eV": -0.2, "mean_seconds_for_one_hole_on_16_vCPUs,_with_the_last_two_starting_from_r²SCAN's_orbitals": {"the start in PBEsol": 178, "r²SCAN": 343, "LAK": 394, "HSE06": 1770}, "run_times": ["r²SCAN ground state, with core levels and field gradients, in VASP, 2 runs (156 to 157 atoms): 462 to 585 s each on 16 vCPUs (AMD EPYC, Intel Xeon).", "single points with a core hole in r²SCAN, then LAK, then HSE06, in VASP, 3 runs (157 atoms): 2,671 to 2,715 s each on 16 vCPUs (AMD EPYC, Intel Xeon).", "LAK ground state, with core levels and field gradients, in VASP (157 atoms): 590 s on 16 vCPUs (AMD EPYC).", "HSE06 ground state, with core levels and field gradients, in VASP (157 atoms): 2,583 s on 16 vCPUs (Intel Xeon)."]}